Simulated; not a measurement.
{"formula": "ScFe2C2", "space_group": "Fddd", "property": "orbital make-up of the electronic states", "method": {"name": "r²SCAN, with Löwdin's projections of the states", "program": "our DFT code", "known_error": "In our tests on 61 crystals, our DFT code and VASP agreed within 0.05 eV on a centre and 1 point on a share nine times in ten, but another choice of orbitals often changes a share by 10 to 60% of itself, and typically moves a centre by 0.1 eV, or by 0.3 for an early metal's d and 0.7 for a metal's p."}, "notes": ["Our DFT code projects the states on free atoms' orbitals, made orthogonal by Löwdin's method, and our own script averages over energy, so counts and shares are approximate.", "A shell's centre is the mean energy of the middle 80% of its filled states, over all its element's atoms, and its marks are the means around their 10% and 90% points. Its count includes its share of the bonds, so a formally empty shell has one too.", "Energies are from the Fermi level, and states are counted down to −12 eV, or −17 for Sc 3d and C 2p. A shell may have gaps between its marks, so its centre is a mean and needn't be a level. Weight in a distant band can pull a mark far out, and the centre too.", "Densities of states are of both spins, and are converged to about 5%, except beside narrow peaks and in dips. Those at the Fermi level are averaged over about 0.1 eV, so beside a steep edge they take in its tail.", "The rest of the states lies in shells that aren't named, such as most elements' outer s, or in no orbital, as between the atoms. Most metals' empty p shells aren't projected on, so their neighbours' counts and shares take in part of that weight.", "The d shell of Sc is wide enough to take in part of the neighbours' states, so its weight in the filled states and at the Fermi level can be too high.", "The remaining notes are on the crystal's structure and ground state.", "r²SCAN puts the magnetic metals Cr, Fe and Co too low in energy beside many of their compounds, so one that has been made can seem unstable, most of all where that element is among its competing phases."], "caution": "The crystal's structure or ground state is in some doubt; see the notes after the results.", "values": {"filled_shells": {"Sc 3d": {"electrons_per_atom": 1.8, "centre_eV": -3.06, "lower_mark_eV": null, "upper_mark_eV": -0.5}, "Fe 3d": {"electrons_per_atom": 6.7, "centre_eV": -2.73, "lower_mark_eV": -5.8, "upper_mark_eV": -0.7}, "C 2p": {"electrons_per_atom": 3.4, "centre_eV": -5.14, "lower_mark_eV": -6.6, "upper_mark_eV": -3.3}}, "states_at_the_fermi_level_per_eV_per_atom": 0.62, "mean_states_per_eV_per_atom_in_ranges_from_the_fermi_level": {"−1.5 to 0 eV": 0.68, "−0.3 to 0 eV": 0.5, "0 to 0.3 eV": 0.67, "0 to 1.5 eV": 0.63}, "shares_at_the_fermi_level_percent": {"Fe 3d": 63, "Sc 3d": 22, "C 2p": 10, "the rest": 5}, "states_at_the_fermi_level_per_eV_per_atom_of_its_element": {"Sc 3d": 0.67, "Fe 3d": 0.99, "C 2p": 0.16}}, "structure": {"origin_choice": 2, "cell": {"a": 6.011, "b": 8.016, "c": 8.549}, "sites": [["Sc", "8a", 0.125, 0.125, 0.125], ["Fe", "16g", 0.125, 0.125, 0.4876], ["C", "16f", 0.125, 0.428, 0.125]], "relaxed_in": "r²SCAN", "starting_structure": "a calculated one from the Alexandria database"}, "ground_state": {"method": "r²SCAN", "program": "our DFT code", "energy_above_hull_meV_per_atom": 124, "magnetic_order": "ferromagnetic", "kind_of_order_is_decided_in_this_method": false}, "notes_on_the_results": {"notes": ["Part of Sc 3d lies far down, among the s bands, which pull its lower mark down to −8.8 eV, so that isn't given as a value.", "Within 1.5 eV of the Fermi level the density of states, per eV and atom and averaged over about 0.1 eV, is highest (1.08) at −1.15 eV. It stays above half of that from −2.98 to −0.78 eV, which reaches beyond those 1.5 eV. Within 1.5 eV of the Fermi level it is lowest (0.39) at −0.55 eV.", "The remaining notes are on the crystal's structure and ground state.", "The magnetic order is undecided, since the lowest states are too close to rank with confidence. DFT often gives a metal weak moments that the real one lacks, so this one's may not be real."]}, "run_times": {"this_property": ["Our DFT code, r²SCAN single point with density of states (10 atoms, 9×9×9 k-mesh, 16×16×16 k-mesh for the density of states, spin-polarised): 79 s on 16 vCPUs (Intel Xeon)."]}}